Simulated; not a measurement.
{"step": "Al(C2H5)3* → Al(C2H5)2* + C2H5*", "covered_by": "Ni*, 21 in the cell, or 22.4 a nm²", "face": "NiAl(110)", "about": "Part of a network of reactions for the thermal atomic layer deposition of NiAl on itself. The slab was cut from the crystal at rev-vdW-DF2's lattice (a = 2.881 Å), and is 6.2 Å thick, with its lowest 50% of atoms held and Al and Ni outermost. In rev-vdW-DF2 it had the lowest surface energy of 8 endings of 5 low-index faces that aren't polar, each in its smallest cell, at chemical potentials midway between those of the film's equilibria with its two neighbouring solids. In rev-vdW-DF2's tests of this slab with Cl, CO and an adatom, a finer k-mesh than the energies' moved an energy of adsorption by up to 0.02 eV (1.2%), a wider cell (where the site was the same) by 0.01 eV (1.1%), and more held layers by 0.04 eV (2.9%), where the percentages are of those energies' mean size.", "method": "Plane-wave PAW DFT in our DFT code. rev-vdW-DF2 made the structures and vibrations, from starts that learned potentials proposed, and r²SCAN+rVV10, optB88-vdW and RPBE are single points on those structures. optB88-vdW is close kin to rev-vdW-DF2, so their agreement shows little. RPBE has no dispersion, so it binds large fragments too weakly, to the slab and to each other. A star marks what is adsorbed. Energies are electronic, with no zero-point energy unless they say so. PET-MAD ran with D3 dispersion. The slab is Al32Ni32, with its lowest 32 atoms held, in a cell of 0.94 nm² by 27.5 Å, with a dipole correction. Its k-mesh is 2×2 shifted for structures and 3×3 for energies, which are extrapolated from a Gaussian smearing of 0.2 eV. Each energy had a search for lower electronic states. rev-vdW-DF2's also tested for a magnet, and the other methods have spin only where it found one. In a bond or a structure the slab's atoms are marked (s) and the layer's (l), and z is from the slab's highest atom under the layer alone. Atoms count as bonded within 1.22 times the sum of their covalent radii plus 0.1 Å, and hollows of different stacking aren't told apart. Wavenumbers are with the slab held still, so by the reduced mass the stretch of a bond to one of its atoms is too low, by up to about half where that atom is much the lighter. The layer is held still too, so the stretch of a heavy atom's bond to one of its light atoms can be several times too low. The layer serves as the surface. Its atoms stay near their places in the lowest arrangement found in which all touch the slab, and none of the slab's moves by over about 1.8 Å. Each energy is taken against that layer alone. Whatever the equation names is added to the whole layer. Whether such a layer would form, or last at a process's temperature, isn't tested here. Each reactant and product is at its lowest found, in a cell of its own with the whole layer.", "the_layer_alone_in_rev-vdW-DF2": {"copies_by_their_bonds": {"Ni to 1 Al and 1 Ni": 8, "Ni to 2 Al and 1 Ni": 6, "Ni to 1 Al": 4, "Ni to 2 Al and 2 Ni": 2, "Ni to 1 Ni": 1}, "contacts_of_bonding_length_between_copies": {"Ni–Ni": 63}}, "search": "The learned potential PET-MAD began 18 scans and 40 guesses with the bonds half made, and refined the lowest. DFT tried 4 of its lowest paths, and a lower one may exist. Moves between sites are taken to be faster than the step.", "known_errors": ["Against 15 barriers of small molecules on Ru, Rh, Ir and NiAl, derived from measurements (three are those of functionals that match molecular beams, one of them RPBE), the mean absolute error was 0.41 eV (46% of the mean size) in rev-vdW-DF2, 0.50 (55%) in r²SCAN+rVV10, 0.35 (39%) in optB88-vdW and 0.16 (18%) in RPBE. On average rev-vdW-DF2 put the 7 from the gas 0.56 eV (77%) too low, the 5 splittings on the surface 0.29 eV (31%) too low and the 3 recombinations 0.28 eV (22%) too high. In rev-vdW-DF2, 29 differences between them of over 0.2 eV (0.87 on average) were 58% off, and 86% had the right sign. So rev-vdW-DF2 missed our pass mark (0.2 eV and 25%, with differences under 50% off and 85% right in sign). RPBE met it. Trends between faces are barely tested. No measured case had a halogen, a precursor or a large ligand, or was on Mo or a silicide.", "In all 26 whole reactions that were checked against tabulated enthalpies (of metal halides, carbonyls and RuO₄), all four methods put the way from the gaseous precursor to the film too far uphill, by a mean 1.6 to 1.9 eV a molecule (47% to 57% of the mean size). Their spread doesn't show this error, and how it's shared among the steps is unknown.", "That check is of clean faces. Among spectators only two values were checked, water's binding among O on Ru and CO's barrier to burning among O on Rh (with 0.44 of a layer, against the measured 0.5), and the mean absolute error was 0.18 eV (20% of the mean size) in rev-vdW-DF2, 0.33 (37%) in r²SCAN+rVV10, 0.18 (21%) in optB88-vdW and 0.27 (30%) in RPBE. These are too few for a pass.", "A lower arrangement may exist. A fragment that is no step's reactant has seldom had such a start.", "Of 161 random states and tops on covered faces, a search twice as long from another seed found one lower by over 0.1 eV for 29 (18%), by 1.12 eV at most, and only a higher one for 25. It found one for 1 of the 2 that had none.", "In 14 random cases with no spin in the narrower cells, VASP's r²SCAN+rVV10 gave the saddles' heights over their two ends within 0.008 eV of this program's on average (1.0% of their mean size), and 0.04 eV at worst."], "outcome": "In DFT a rough band between a minimum of the reactants and one of the products showed no saddle above both, so the top is the highest minimum on it.", "top_above_the_free_molecule_eV": {"covered": {"rev-vdW-DF2": -2.73, "r²SCAN+rVV10": -3.03, "optB88-vdW": -2.89, "RPBE": -1.55, "range": "1.48 eV, 58% of their mean size (0.30 eV without RPBE)", "signs": "agree"}, "clean": {"r²SCAN+rVV10": -1.18, "RPBE": 0.42}}, "rise_of_the_top_from_the_clean_face_eV": {"r²SCAN+rVV10": -1.85, "optB88-vdW": -1.91, "RPBE": -1.97, "signs": "agree"}, "in_rev-vdW-DF2": {"apart": {}, "along_the_path": {"before": {"eV_against_the_top_on_the_structures_mesh": 0.0, "parting_Al1–C16_Å": 2.58, "bonded": "Al to 4 Ni; C to 1 Ni (×2)"}, "top": {"eV_against_the_top_on_the_structures_mesh": 0.0, "parting_Al1–C16_Å": 2.58, "bonded": "Al to 4 Ni; C to 1 Ni (×2)"}, "after": {"eV_against_the_top_on_the_structures_mesh": -0.22, "parting_Al1–C16_Å": 4.83, "bonded": "Al to 5 Ni; C to 1 Ni (×2); C to 2 Ni"}}, "at_the_top": {"bonds_to_the_slab_Å": {"Al1–Ni(l)": [2.4, 2.41, 2.48, 2.74], "C9–Ni(l)": [2.02], "C16–Ni(l)": [1.95]}, "own_bonds_Å": {"Al1–C2": 1.99, "C2–C5": 1.53, "Al1–C9": 2.25, "C9–C12": 1.53, "C16–C19": 1.53}, "bader_charge_e": 0.64, "bader_charges_e": {"Al1": 2.06, "C2": -0.65, "C5": 0.03, "C9": -0.44, "C12": 0.03, "C16": -0.28, "C19": 0.02}, "work_function_eV": {"the_layer_alone": 5.3, "with_it": 4.4}, "moment_of_the_cell_μB": {"the_layer_alone": 1.3, "with_it": 3.56}, "wavenumbers_cm-1": "52 55 63 76 88 99 118 138 153 173 180 201 215 218 226 246 267 332 402 417 506 531 557 588 858 870 898 928 933 946 978 984 988 1127 1149 1162 1190 1206 1207 1345 1355 1359 1372 1377 1385 1426 1427 1429 1432 1445 1457 2789 2875 2879 2880 2902 2910 2910 2917 2925 2925 2971 2978 2990 2990 3003", "structure_Å": "Al1 0.00 0.00 3.83; C2 1.35 -0.74 5.10; H3 2.31 -0.34 4.73; H4 1.41 -1.83 4.91; C5 1.21 -0.48 6.61; H6 2.06 -0.88 7.17; H7 1.14 0.59 6.84; H8 0.31 -0.96 7.02; C9 -0.13 2.16 4.44; H10 -0.94 2.90 4.32; H11 -0.56 1.48 5.22; C12 1.14 2.80 5.01; H13 2.00 2.11 5.01; H14 0.98 3.14 6.05; H15 1.43 3.68 4.41; C16 -2.20 -0.66 4.99; H17 -2.58 -1.68 5.17; H18 -1.29 -0.60 5.63; C19 -3.21 0.40 5.44; H20 -4.21 0.21 5.01; H21 -3.33 0.40 6.54; H22 -2.92 1.42 5.14; Ni(l) -0.07 1.94 2.43; Ni(l) -0.36 -0.47 1.50; Ni(l) -0.08 -2.47 2.65; Ni(l) -2.13 -1.00 3.07"}}, "notes": ["Al(C2H5)3* has no energy on this layer, as no state was found in which both stay whole.", "Past the top further bonds part, to give Al(C2H5)* + 2 C2H5*, so the path doesn't end at the equation's products."], "doubts": ["Some of these results are doubtful; see the notes after them."], "notes_on_the_results": {"doubts": ["The top moves an atom of the slab or the layer by 1.38 Å, so it doesn't simply lie on the face as that was cut.", "The top has a moment in r²SCAN+rVV10 that differs from rev-vdW-DF2's by over 2 μB, so that energy may include the slab's own magnetism.", "The top had the program's warning on its electronic state: unconfirmed state.", "The layer alone has a moment in r²SCAN+rVV10 and RPBE that differs from rev-vdW-DF2's by over 2 μB, so that energy may include the slab's own magnetism.", "The layer alone had the program's warning on its electronic state: unconfirmed state."]}, "run_times": ["a search for a fragment's layers with the learned potential PET-MAD (86 atoms): 1,406 s on 16 vCPUs (AMD EPYC).", "anneals by molecular dynamics, and relaxations with a learned potential, and not DFT (85 atoms): 86 s on one shared H100.", "relaxations with a learned potential, and not DFT (85 atoms): 1 s on one shared H100.", "rev-vdW-DF2 relaxation of a slab in our DFT code, 5 runs (85 atoms): 142 to 207 s each on 16 vCPUs (AMD EPYC).", "rev-vdW-DF2 single point on a slab in our DFT code, with a search for lower electronic states, 3 runs (85 atoms): 185 to 504 s each on 16 vCPUs (AMD EPYC).", "a search for a fragment's poses with the learned potential PET-MAD (107 atoms): 2,589 s on 16 vCPUs (AMD EPYC).", "a search for a step's saddles with the learned potential PET-MAD (107 atoms): 1,225 s on 16 vCPUs (AMD EPYC).", "rev-vdW-DF2 search for a saddle and its ends in our DFT code, with the learned potential PET-MAD choosing the steps (107 atoms): 7,256 s on 16 vCPUs (Intel Xeon).", "r²SCAN+rVV10 single point on a slab in our DFT code, with a search for lower electronic states (85 atoms): 2,721 s on 16 vCPUs (Intel Xeon).", "optB88-vdW single point on a slab in our DFT code, with a search for lower electronic states (85 atoms): 2,156 s on 16 vCPUs (Intel Xeon).", "RPBE single point on a slab in our DFT code, with a search for lower electronic states (85 atoms): 1,412 s on 16 vCPUs (Intel Xeon).", "rev-vdW-DF2 single point on a slab in our DFT code, with a search for lower electronic states (107 atoms): 1,208 s on 32 vCPUs (Intel Xeon).", "r²SCAN+rVV10 single point on a slab in our DFT code, with a search for lower electronic states (107 atoms): 510 s on 32 vCPUs (AMD EPYC).", "optB88-vdW single point on a slab in our DFT code, with a search for lower electronic states (107 atoms): 323 s on 32 vCPUs (AMD EPYC).", "RPBE single point on a slab in our DFT code, with a search for lower electronic states (107 atoms): 112 s on 32 vCPUs (AMD EPYC).", "rev-vdW-DF2 force constants of an adsorbate by finite differences in our DFT code, 4 runs (107 atoms): 1,170 to 2,912 s each on 16 vCPUs (AMD EPYC, Intel Xeon)."]}